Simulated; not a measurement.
{"material": "amorphous SiO₂/largely crystalline HfO₂ with an oxide layer of 75% Li and 25% Na", "family": "dipole layers between amorphous silica and largely crystalline hafnia", "design": {"dopant": "Li", "codopant": "Na", "share": 25}, "added_cations_1e14_per_cm2": {"Li": 5.44, "Na": 1.81}, "method": "Learned potentials made this structure. NEP89 quenched the two films, and PET-MAD relaxed them, and then, with every mass set to 25 u, melted the middle of the stack at 5000 K, held it at 3200 K for 4.5 ps, cooled it to 1400 K in 9 ps and then to 100 K, and relaxed it. r²SCAN at 500 eV (PAW, Γ point, dipole correction) then relaxed it for up to 12 steps, towards 0.12 eV/Å. Atoms tagged 0 stayed where the potentials put them, and those tagged 2 moved as one body. The undoped stacks' and crystalline oxides' values were calculated beforehand in the DFT code, with the same PAW files. A threshold shift is the vacuum step of a blank, which is the same stack with a layer of HfO₂, less this stack's.", "check_against_measurements": "This method missed its check: for six elements, differences between mean shifts were 0.32 V off, where 0.25 was allowed and predicting no change gives 0.44. That supports a large change's direction, and not its size. The other quantities are unchecked. No measured shift was compared for Li. No measured shift was compared for Na.", "limits": "There is no silicon channel, gate metal or fixed charge, and the layer was put at the interface by hand. The potentials have no explicit long-range electrostatics. PET-MAD's energies favour large dipoles more than r²SCAN's do, so it probably exaggerates differences between layers. The slab's free faces can set its gap. The melt's height is fixed by an assumed volume for each oxide, which the added thickness mostly repeats.", "note": "This is one small glass. Its step scatters from glass to glass by 0.6 to 1.2 V, depending on the layer, so only the mean of many is a prediction. A state's shares are as the DFT code divides it among the atoms, and another division would give other shares.", "zero_of_the_shifts": "The blank only adds HfO₂ to HfO₂, which should shift nothing, yet its vacuum step lies 0.26 ± 0.05 V from that of the stack with no layer, for an unknown cause. So the zero of these shifts is unsure by about that much, and those from the blank were mostly more negative than the measured ones.", "threshold_shift_of_all_cells_V": {"mean": -1.028, "standard_error": 0.078, "cells": 127, "mean_from_the_stack_with_no_layer": -0.762}, "r2SCAN": {"vacuum_step_hafnia_less_silica_eV": 0.778, "slab_gap_eV": 3.394, "highest_filled_state_shares": {"O": 0.95, "Si": 0.0, "Hf": 0.04, "Li": 0.0, "Na": 0.0}, "lowest_empty_state_shares": {"O": 0.64, "Si": 0.32, "Hf": 0.0, "Li": 0.03, "Na": 0.0}, "threshold_shift_V": -2.6, "largest_force_left_eV_per_angstrom": 0.995, "dopants": {"Li": {"effective_coordination_number": 2.76, "oxygen_bond_angstrom": 1.911, "share_of_its_oxygens_on_Si": 0.71, "share_of_its_oxygens_on_Hf": 0.36}, "Na": {"effective_coordination_number": 4.35, "oxygen_bond_angstrom": 2.515, "share_of_its_oxygens_on_Si": 0.64, "share_of_its_oxygens_on_Hf": 0.45}}, "Si_O_Si_bridges": 44, "oxygens_on_one_Si": 9, "O_O_bonds": 0}, "structure_from_the_learned_potentials": {"cell_angstrom": [10.5, 10.5, 27.0], "elements": "O O Si O O O O O O Si Si Si Si O O Si O Si O O O Si Si O O Si O O Si O O O O Si O Si Si O O Si O O O O O O O O Si O O O Si O O O O Si Si Si Si O Si Si O O O O O Si O O Hf O O Hf O Hf Hf O O O Hf Hf O O Hf O Hf O Hf O O O Hf O Hf O O O O O Hf O O O O O O O O O O O O O O O O Hf O O Hf Hf O O O Hf O O Hf Hf O O O Hf O O Hf Hf O Hf Hf Hf O O Li Na O Li O Li Li Na Li Li", "tags": "110010010100100011101110111010101001111001101001011001010110000100111010212121212121211122222212111112212222111211112111111211222211222212212122111111111111", "positions_angstrom": [[1.659, 0.823, 11.604], [4.458, 8.424, 9.709], [0.344, 5.976, 5.971], [9.718, 9.804, 5.159], [3.142, 5.333, 11.372], [4.152, 6.838, 7.658], [7.251, 0.693, 5.044], [0.407, 4.462, 11.958], [0.529, 8.757, 7.278], [7.211, 10.232, 11.078], [0.458, 9.596, 8.65], [3.5, 6.407, 6.231], [4.272, 4.242, 11.653], [6.832, 5.11, 6.521], [0.654, 3.058, 7.702], [5.507, 4.121, 6.389], [6.977, 10.31, 9.496], [9.47, 8.194, 10.894], [7.421, 5.203, 8.843], [6.113, 8.684, 7.663], [1.897, 2.518, 9.752], [6.243, 4.042, 9.165], [9.47, 5.206, 12.026], [4.323, 5.068, 5.774], [7.895, 1.163, 11.508], [1.537, 9.648, 11.69], [6.451, 2.677, 14.61], [5.189, 3.599, 7.897], [0.527, 2.093, 8.975], [5.562, 2.706, 5.517], [9.365, 6.565, 10.974], [8.28, 10.356, 7.247], [6.343, 5.382, 14.926], [6.818, 10.139, 7.93], [4.544, 0.043, 5.127], [2.806, 1.623, 10.778], [5.532, 4.003, 14.613], [5.705, 9.879, 11.65], [9.639, 8.884, 9.41], [5.759, 1.071, 5.681], [3.595, 9.379, 7.278], [4.865, 4.313, 13.14], [7.068, 2.723, 9.614], [9.48, 6.137, 6.9], [3.69, 2.722, 11.526], [8.721, 3.647, 7.251], [3.735, 7.748, 5.269], [1.548, 9.42, 9.885], [0.486, 8.895, 5.644], [9.713, 2.247, 9.897], [9.148, 5.66, 13.493], [1.92, 6.02, 6.448], [4.563, 8.34, 8.082], [1.482, 9.811, 13.522], [1.916, 9.595, 5.199], [5.359, 4.567, 10.427], [0.292, 7.362, 5.074], [4.307, 9.629, 10.847], [8.292, 2.548, 10.671], [8.717, 0.44, 5.775], [3.476, 9.358, 5.649], [0.119, 4.393, 5.492], [10.071, 3.192, 6.486], [1.493, 0.662, 14.441], [9.642, 1.796, 5.774], [0.574, 0.648, 8.274], [3.142, 9.075, 11.843], [3.849, 0.53, 10.167], [8.452, 3.904, 11.536], [8.234, 5.179, 7.388], [8.145, 8.976, 11.529], [5.866, 0.78, 7.277], [6.676, 5.968, 20.43], [0.086, 1.484, 14.337], [4.927, 7.081, 20.139], [6.764, 6.998, 16.649], [6.674, 4.595, 21.902], [4.853, 4.526, 17.812], [1.428, 3.304, 21.53], [5.573, 8.527, 15.948], [3.178, 4.595, 21.901], [6.786, 0.458, 18.207], [8.427, 8.554, 21.526], [3.234, 1.847, 16.488], [1.43, 9.809, 19.943], [3.065, 0.523, 18.168], [8.415, 4.285, 17.841], [10.151, 3.172, 18.134], [3.176, 5.968, 20.427], [3.176, 9.845, 21.902], [10.177, 0.721, 20.426], [10.177, 4.597, 21.903], [3.177, 2.154, 21.956], [6.677, 7.404, 21.955], [1.471, 9.58, 17.8], [1.428, 4.559, 19.946], [10.145, 6.989, 16.804], [10.184, 5.686, 18.358], [3.279, 3.217, 18.033], [6.549, 3.228, 17.683], [3.234, 7.04, 14.538], [8.425, 4.559, 19.947], [8.427, 3.304, 21.529], [6.766, 8.398, 18.155], [10.177, 2.156, 21.954], [3.176, 7.404, 21.952], [4.927, 1.832, 20.139], [10.177, 7.407, 21.954], [1.407, 0.294, 16.101], [1.265, 5.636, 16.313], [1.216, 8.189, 16.263], [8.425, 9.809, 19.942], [8.487, 0.431, 16.194], [10.23, 0.475, 18.188], [5.023, 0.784, 16.357], [3.295, 8.541, 17.702], [8.426, 7.083, 20.138], [3.018, 5.701, 18.298], [6.727, 5.671, 18.306], [6.881, 1.732, 16.36], [4.421, 3.663, 15.817], [8.609, 3.009, 16.172], [10.186, 1.796, 16.561], [6.676, 0.718, 20.429], [2.868, 1.48, 14.452], [1.413, 2.872, 16.359], [10.176, 9.847, 21.895], [1.428, 8.554, 21.526], [4.926, 9.806, 19.945], [1.428, 1.836, 20.139], [8.452, 9.592, 17.814], [1.426, 4.276, 17.861], [4.928, 4.557, 19.944], [6.678, 2.154, 21.955], [6.677, 9.845, 21.901], [4.927, 8.552, 21.528], [10.174, 8.437, 18.223], [8.426, 1.835, 20.138], [3.176, 0.718, 20.43], [2.9, 6.932, 16.455], [1.426, 7.084, 20.137], [5.096, 9.61, 17.617], [10.176, 5.969, 20.43], [4.928, 3.303, 21.528], [8.517, 5.715, 16.433], [0.191, 8.694, 11.859], [5.021, 6.789, 14.544], [9.318, 9.517, 14.279], [4.826, 6.219, 16.716], [3.935, 6.495, 10.212], [8.548, 8.206, 16.209], [1.674, 4.413, 10.719], [0.057, 2.896, 13.09], [1.804, 5.608, 13.503], [2.994, 8.667, 13.816], [8.186, 4.823, 14.77]]}, "structure_after_r2SCAN": {"cell_angstrom": [10.5, 10.5, 27.0], "elements": "O O Si O O O O O O Si Si Si Si O O Si O Si O O O Si Si O O Si O O Si O O O O Si O Si Si O O Si O O O O O O O O Si O O O Si O O O O Si Si Si Si O Si Si O O O O O Si O O Hf O O Hf O Hf Hf O O O Hf Hf O O Hf O Hf O Hf O O O Hf O Hf O O O O O Hf O O O O O O O O O O O O O O O O Hf O O Hf Hf O O O Hf O O Hf Hf O O O Hf O O Hf Hf O Hf Hf Hf O O Li Na O Li O Li Li Na Li Li", "tags": "110010010100100011101110111010101001111001101001011001010110000100111010212121212121211122222212111112212222111211112111111211222211222212212122111111111111", "positions_angstrom": [[1.692, 0.842, 11.399], [4.505, 8.426, 9.698], [0.344, 5.976, 5.971], [9.718, 9.804, 5.159], [3.146, 5.363, 11.164], [4.152, 6.838, 7.658], [7.251, 0.693, 5.044], [0.43, 4.479, 11.11], [0.529, 8.757, 7.278], [7.217, 10.285, 11.08], [0.458, 9.596, 8.65], [3.5, 6.407, 6.231], [4.262, 4.288, 11.51], [6.832, 5.11, 6.521], [0.654, 3.058, 7.702], [5.507, 4.121, 6.389], [6.992, 10.308, 9.49], [9.462, 8.25, 10.887], [7.446, 5.221, 8.829], [6.113, 8.684, 7.663], [2.003, 2.513, 9.594], [6.276, 4.049, 9.133], [9.604, 5.162, 11.694], [4.323, 5.068, 5.774], [7.869, 1.222, 11.493], [1.572, 9.671, 11.607], [6.666, 2.745, 14.192], [5.189, 3.599, 7.897], [0.548, 2.093, 8.982], [5.562, 2.706, 5.517], [9.215, 6.647, 10.965], [8.28, 10.356, 7.247], [6.635, 5.444, 14.49], [6.818, 10.139, 7.93], [4.544, 0.043, 5.127], [2.881, 1.644, 10.653], [5.786, 4.084, 14.28], [5.723, 9.9, 11.637], [9.626, 8.929, 9.399], [5.759, 1.071, 5.681], [3.595, 9.379, 7.278], [4.879, 4.464, 12.962], [7.087, 2.717, 9.546], [9.48, 6.137, 6.9], [3.783, 2.742, 11.378], [8.721, 3.647, 7.251], [3.735, 7.748, 5.269], [1.582, 9.365, 9.819], [0.486, 8.895, 5.644], [9.711, 2.191, 9.869], [9.85, 5.269, 13.296], [1.92, 6.02, 6.448], [4.563, 8.34, 8.082], [1.503, 9.95, 13.352], [1.916, 9.595, 5.199], [5.399, 4.649, 10.342], [0.292, 7.362, 5.074], [4.348, 9.659, 10.807], [8.304, 2.564, 10.627], [8.717, 0.44, 5.775], [3.476, 9.358, 5.649], [0.119, 4.393, 5.492], [10.071, 3.192, 6.486], [1.609, 0.881, 14.151], [9.642, 1.796, 5.774], [0.574, 0.648, 8.274], [3.174, 9.119, 11.772], [3.924, 0.533, 10.062], [8.416, 3.965, 11.42], [8.234, 5.179, 7.388], [8.195, 9.078, 11.558], [5.866, 0.78, 7.277], [6.886, 6.214, 20.061], [0.251, 1.764, 14.006], [5.138, 7.328, 19.77], [6.946, 7.282, 16.289], [6.885, 4.842, 21.533], [5.076, 4.746, 17.453], [1.639, 3.551, 21.161], [5.722, 8.789, 15.63], [3.388, 4.842, 21.532], [6.997, 0.699, 17.848], [8.638, 8.801, 21.157], [3.442, 2.071, 16.154], [1.64, 10.056, 19.574], [3.269, 0.754, 17.797], [8.618, 4.561, 17.478], [10.356, 3.434, 17.771], [3.386, 6.214, 20.059], [3.387, 10.092, 21.533], [10.387, 0.968, 20.057], [10.387, 4.844, 21.534], [3.388, 2.401, 21.588], [6.888, 7.651, 21.586], [1.665, 9.81, 17.46], [1.639, 4.806, 19.577], [10.351, 7.244, 16.443], [10.395, 5.938, 17.982], [3.481, 3.456, 17.679], [6.773, 3.47, 17.361], [3.396, 7.234, 14.183], [8.636, 4.806, 19.578], [8.638, 3.55, 21.161], [6.968, 8.636, 17.798], [10.388, 2.403, 21.585], [3.386, 7.65, 21.584], [5.138, 2.079, 19.771], [10.388, 7.654, 21.585], [1.515, 0.544, 15.796], [1.474, 5.883, 15.942], [1.446, 8.432, 15.923], [8.636, 10.056, 19.573], [8.689, 0.695, 15.859], [10.418, 0.721, 17.852], [5.223, 1.016, 16.027], [3.5, 8.775, 17.361], [8.637, 7.33, 19.77], [3.254, 5.947, 17.912], [6.916, 5.933, 17.921], [7.074, 1.96, 16.047], [4.719, 3.769, 15.518], [8.788, 3.275, 15.821], [10.377, 2.06, 16.245], [6.887, 0.965, 20.06], [3.045, 1.586, 14.112], [1.625, 3.118, 15.997], [10.387, 10.094, 21.527], [1.638, 8.801, 21.157], [5.137, 10.052, 19.576], [1.639, 2.082, 19.77], [8.657, 9.838, 17.465], [1.638, 4.525, 17.493], [5.138, 4.804, 19.575], [6.888, 2.401, 21.587], [6.888, 10.092, 21.532], [5.138, 8.798, 21.159], [10.368, 8.679, 17.86], [8.637, 2.082, 19.769], [3.387, 0.965, 20.061], [3.124, 7.166, 16.112], [1.637, 7.331, 19.768], [5.279, 9.867, 17.292], [10.386, 6.216, 20.061], [5.138, 3.55, 21.159], [8.72, 5.985, 16.056], [0.253, 8.66, 11.79], [5.091, 6.601, 14.138], [9.404, 9.925, 14.02], [5.054, 6.368, 16.232], [4.146, 6.514, 10.194], [8.744, 8.477, 15.832], [1.863, 4.492, 10.159], [0.197, 3.412, 13.054], [1.671, 6.009, 13.227], [3.193, 8.958, 13.721], [8.481, 4.871, 14.516]]}, "run_times": ["melt and quench of 2 cells with the learned potential PET-MAD, 64 runs (156 atoms): 2,222 to 4,991 s each on 4 vCPUs (AMD EPYC, Intel Xeon).", "r²SCAN relaxation, 127 runs (156 atoms): 95 to 758 s each on 16 vCPUs (AMD EPYC, Intel Xeon).", "HSE06 single point, 4 runs (156 atoms): 324 to 595 s each on 16 vCPUs (AMD EPYC, Intel Xeon)."]}